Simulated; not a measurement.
{"defect": "Ga in place of Al", "place": "2.2 Å into the amorphous Al₂O₃ from interface 2, β-Ga₂O₃(-201) over amorphous Al₂O₃", "stack": "amorphous Al₂O₃ on β-Ga₂O₃(-201)", "series": ["Ga on the Al site of amorphous Al₂O₃ in a stack of amorphous Al₂O₃ on β-Ga₂O₃(-201), by its depth at interface 2, β-Ga₂O₃(-201) over amorphous Al₂O₃"], "model": "The clean cell has 270 atoms and is 10.6 × 10.6 Å in the plane. It repeats 14 Å of β-Ga₂O₃ and 11 Å of amorphous Al₂O₃, with no vacuum. The periodic stack has 14 Å of β-Ga₂O₃(-201), at its own lattice, and 11 Å of amorphous Al₂O₃, with two abrupt interfaces and no hydrogen. The glass was melted and quenched between the crystal's faces, with springs to keep the crystal whole, on the learned potential NEP89, and then annealed on the learned potential PET-MAD, while a restraint kept the layers from polarising along the normal. This one was chosen from 8 that r²SCAN relaxed, by their energies, gaps, built-in fields and odd coordinations. r²SCAN aged it by keeping whichever of 350 local disturbances lowered it, and relaxed its atoms and its period. It keeps a mean in-plane tension of 4 GPa, the interfaces' own included. It is one model of many possible local structures. The Al₂O₃ has partly ordered, following the crystal, with its O in five planes, so it is no true glass, though its band edges are taken as the glass's.", "method": "Plane-wave PAW DFT in our DFT code, with waves that fade out about a cutoff of 510 eV and end at 561, the one k-point (¼, ¼, ¼) and 0.01 eV of Gaussian smearing. The meta-GGA r²SCAN and the screened hybrid HSE06 each relaxed all the atoms, at a fixed lattice. The learned potential PET-MAD, which knows no charge, relaxed 46 starts near this site and proposed 10 forms. Rough neutral single points, and then the relaxed states' orbitals, suggested which charges could be stable with the Fermi level between about 0.5 and 5.8 eV on HSE06's scale below. No charge past ±4 was tried, nor past ±2 in a cell that differs from the clean one only by an O atom or an added H. r²SCAN relaxed the likeliest forms, and some that were built by rule, with the charge +2, +1, 0 or −1. In each charge that it held, it also relaxed any new form among the lowest two that another learned potential found from those forms and 32 or more distortions. That search had two rounds, whose starts and forms are counted together, repeats included. The second had more and other distortions, and handed up to twice as many forms to r²SCAN. HSE06 relaxed the lowest of them and further starts, with the charge 0 or −1. Each charge's lowest state was then solved again, in every functional, with a free spin and a search for lower electronic states. A charge counts only if it stays at the defect. Its periodic images are removed by this study's own solution of Komsa and Pasquarello's model, with a Gaussian charge and a fitted dipole between layers of calculated permittivity, lined up at the far atoms. As a check, HSE06 relaxed each state again in a cell of twice the area, without that search. A layer's band edges are calculated apart, in the same functional on a k-mesh, and lined up by the potential at its inner atoms. They are the bulk material's, and lack a thin layer's confinement, though a monolayer's are those of the lone sheet. A crystal's have r²SCAN's shift from spin–orbit coupling, which nothing else has, and a glass's lie in the tails of its bands. No energy has vibrations or temperature.", "known_errors": "Against 10 measured levels of dangling bonds at Si and SiC under SiO₂, HSE06 was 0.58 eV off on average (28% of the gap). That failed our check, as it did no better between like cases than predicting no change. On Si its +1/0 levels were on average 0.31 eV too low (28%), and its 0/−1 levels 0.13 eV too high (12%). On SiC those of a C adatom over a second-layer C, which may not be the measured centre, were 2.01 eV too high (62%). Against 46 measured levels of main-group defects in bulk crystals, placed in the middle of such stacks' channels, HSE06 gave a value for 43, and was 0.13 eV off on average (7% of the gap). That missed our marks, but beat predicting no change between like cases. Against 24 measured levels of transition metals placed likewise, HSE06 was 0.18 eV off on average (13% of the gap). That passed our check. Against 9 measured levels in insulators, which are less surely assigned, HSE06 gave a value for 7, and was 0.54 eV off on average (8% of the insulator's calculated gap), mostly too low. That missed our marks, but beat predicting no change between like cases. Against 36 measured valence offsets at insulators, HSE06 was 0.73 eV off on average (36% of their size), mostly too low. That missed our marks, but beat predicting no change between like cases. HSE06's isotropic hyperfine couplings were a median of 22% from 9 measured ones. That missed our marks, but beat predicting no change between like cases. This stack's HSE06 barrier for holes from β-Ga₂O₃ into amorphous Al₂O₃, as a mean over its interfaces, is 0.77 eV (14% of the latter layer's calculated gap) under the median of 3 laboratories' measurements, which span 0.8 eV. A 4×4 k-mesh moved r²SCAN's formation energies of seven defects by up to 0.03 eV (about 1%) in a stack on Si that is 12 Å wide, and a Si vacancy's by 0.18 eV (about 5%) in one of 11 Å. The search for forms had one round unless the method says two, and it can miss a lower one, above all in a glass. After one round, a harder search put some charge over 0.1 eV lower in r²SCAN in 18 of 70 random defects, by 0.55 eV on average (19% of those formation energies) and up to 1.3. After two, a third round did so in 8 of 50 others, by 0.47 eV on average (23% of those formation energies) and up to 1.0. A state with fewer than two unpaired electrons had our DFT code's light search for lower electronic states, and its standard one lowered none of 180 such states. In 139 defects, VASP's r²SCAN levels on the same structures differed by 0.02 eV on average (0.8% of the first layer's HSE06 gap).", "notes": ["None of the other charges that were tried gave HSE06 a deep level in that range. This cell can't show a shallow level.", "The defect may have further levels in its own layer's wider gap, since a charge whose orbital lies in the bands of β-Ga₂O₃ can't be kept on it here.", "In HSE06 the valence band of amorphous Al₂O₃ reaches into the gap of β-Ga₂O₃, to 0.71 eV, so a level or a Fermi level under that lies in that band."], "conventions": "Edges, levels and orbitals count from each functional's own valence edge of β-Ga₂O₃, where that layer comes nearest to the defect. A formation energy has the Fermi level there, and exchanges atoms with α-Ga and fcc Al. A solid element has its r²SCAN structure, a dense k-mesh, and no spin unless it's Cr, Mn, Fe, Co or Ni. A hybrid's energy for a metal is a doubtful zero, as the program often warned there of an unstable state, and its search lowered Co and Ni by 0.1 to 0.3 eV an atom. Atoms keep their numbers in the clean stack. The near atoms' places count from the defect's centre, with z across the layers. Each is at its periodic image nearest that, so a bond may cross the cell's edge. An IAO charge is an atom's charge in our DFT code's intrinsic atomic orbitals.", "the_site_in_the_clean_stack_in_HSE06": {"atoms": [{"atom": "Al178", "bonds_angstrom": ["O 1.828", "O 1.856", "O 1.917", "O 1.919", "O 1.971", "O 2.055"], "iao_charge": 1.26}]}, "band_edges_eV": {"HSE06": {"β-Ga₂O₃": {"valence": 0.0, "conduction": 4.19}, "amorphous Al₂O₃": {"valence": 0.71, "conduction": 6.15}}, "HISS": {"β-Ga₂O₃": {"valence": 0.0, "conduction": 5.35}, "amorphous Al₂O₃": {"valence": 0.76, "conduction": 7.27}}, "TASK": {"β-Ga₂O₃": {"valence": 0.0, "conduction": 4.22}, "amorphous Al₂O₃": {"valence": 0.73, "conduction": 6.85}}, "r²SCAN": {"β-Ga₂O₃": {"valence": 0.0, "conduction": 3.02}, "amorphous Al₂O₃": {"valence": 0.68, "conduction": 5.05}}, "G₀W₀ from HSE06, in the bulk crystal, on HSE06's scale, with no like correction to the defect's levels": {"known_error": "G₀W₀'s edges aren't shown to be better than the hybrids'. It has no vertex terms or vibrations, its gap of Si is 1.41 eV, or 26% over the 1.12 measured at room temperature, and a start from r²SCAN made seven crystals' gaps 6 to 15% narrower.", "β-Ga₂O₃": {"valence": -1.09, "conduction": 4.38}}}, "lowest held charges as the Fermi level rises through the gap of β-Ga₂O₃": {"HSE06": ["0"], "HISS": ["0"], "TASK": ["0"], "r²SCAN": ["0"]}, "charge_states": [{"charge": "0", "formation_energy_eV": {"HSE06": 3.1, "HISS": 3.26, "r²SCAN": 3.14}, "in_HSE06": {"net_spin_moment_mu_B": 0, "atoms": [{"atom": "Ga271", "bonds_angstrom": {"O207": 1.888, "O213": 1.907, "O216": 1.987, "O237": 1.989, "O204": 2.035, "O254": 2.098}, "iao_charge": 1.12}], "new_bonds_angstrom": {"O204–Ga271": 2.04, "O207–Ga271": 1.89, "O213–Ga271": 1.91, "O216–Ga271": 1.99, "O237–Ga271": 1.99, "O254–Ga271": 2.1}, "largest_move_of_a_host_atom_angstrom": {"within 5 Å": 0.08, "beyond": 0.02}, "included_correction_for_periodic_images_eV": 0.0, "near_atoms_angstrom": {"Ga271": [0.0, 0.0, 0.0], "O207": [-1.46, -0.76, -0.92], "O213": [0.25, 1.59, -1.02], "O216": [-0.17, -1.55, 1.23], "O237": [1.04, -1.04, -1.34], "O204": [1.61, 0.36, 1.2], "O254": [-1.0, 1.03, 1.53], "Al174": [1.29, 0.59, -2.33], "Al173": [-0.51, -1.67, -2.37], "Al188": [1.48, -1.32, 2.22], "Ga3": [-1.42, -0.53, 2.62], "Ga1": [0.63, 1.58, 2.56], "Al172": [-0.37, 3.09, -0.31], "Al157": [-0.95, -2.96, 0.45], "Al187": [-3.11, -0.62, -0.46], "Al160": [3.09, 1.05, 0.47], "O248": [-0.11, 0.0, -3.33]}}, "change of HSE06's formation energy in a cell of twice the area, eV": 0.0}], "to_add_to_HSE06's_formation_energies_eV": {"with Ga from β-Ga₂O₃ that is in equilibrium with the element O": 4.9, "with Al from amorphous Al₂O₃ that is in equilibrium with the element O": -7.49}, "charges_tried_and_not_held": {"HSE06": {"−1": "an electron lay in the stack's own empty states, wholly or in part"}, "r²SCAN": {"+2": "a hole lay in the stack's own filled states, wholly or in part", "+1": "the charge or a change of bonds went elsewhere in the stack", "−1": "an electron lay in the stack's own empty states, wholly or in part"}}, "agreement_of_the_functionals": {"formation_energies_of_one_sign": "1 of 1"}, "run_times": ["r²SCAN relaxation in our DFT code (270 atoms): 60 s on 16 vCPUs (AMD EPYC).", "search of the defect's forms with the learned potential PET-MAD, 2 runs (270 atoms): 194 to 212 s each on 16 vCPUs (AMD EPYC, Intel Xeon).", "r²SCAN single point with a search for lower states in our DFT code (270 atoms): 108 s on 16 vCPUs (AMD EPYC).", "r²SCAN rough single points on the proposed forms in our DFT code, 4 runs (270 atoms): 38 to 158 s each on 16 vCPUs (AMD EPYC 9755, Intel Xeon 6975P-C).", "r²SCAN relaxation in our DFT code, 12 runs (270 atoms): 11 to 34 s each on one H100.", "relaxations with a learned potential, and not DFT, 2 runs (270 atoms): 7 to 15 s each on one shared H100.", "r²SCAN single point with a search for lower states in our DFT code (270 atoms): 13 s on one H100.", "HSE06 relaxation in our DFT code (270 atoms): 278 s on 16 vCPUs (AMD EPYC).", "HSE06 single point with a search for lower states in our DFT code (270 atoms): 558 s on 32 vCPUs (AMD EPYC).", "HSE06 relaxation in our DFT code, 4 runs (270 to 540 atoms): 19 to 32 s each on one H100.", "HSE06 single point with a search for lower states in our DFT code (270 atoms): 37 s on one H100.", "HISS single point with a search for lower states in our DFT code (270 atoms): 52 s on one H100.", "HISS single point with a search for lower states in our DFT code (270 atoms): 734 s on 32 vCPUs (AMD EPYC).", "TASK single point with a search for lower states in our DFT code (270 atoms): 12 s on one H100.", "TASK single point with a search for lower states in our DFT code (270 atoms): 107 s on 16 vCPUs (AMD EPYC)."]}